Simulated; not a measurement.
{"formula": "Ba5Ru3O12", "space_group": "Pnma", "property": "Mössbauer parameters", "of": {"nucleus": "99Ru"}, "method": {"name": "r²SCAN", "program": "dft", "known_error": "In our tests its isomer shifts missed 11 measured ones by 0.06 mm/s on average, of a range of 1.9."}, "notes": ["The parameters are for atoms at rest. Velocities are for the γ ray of 89.4 keV. The coupling is eQVzz, for the excited level's tabulated quadrupole moment Q of +231 mb (Stone, IAEA, INDC(NDS)-0833, 2021). A site's number counts its element's sites in the structure's order.", "The hyperfine field rests on the calculated magnetic order, leaves out its orbital and dipolar parts, which can be as large, and isn't given as a value. In our tests on two oxides, with parallel spins, it was 0.9 and 2.9 times the measured one.", "The isomer shift is against Ru metal, from the density at the nucleus by a straight line that is fitted to the measured shifts of 11 sites. Four of those are complex ions, which we calculated in salts of our own choice. We haven't compared this nucleus's calculated couplings with measured ones.", "The gradients are those of the magnetic state, whose order, uneven filling of the orbitals or slight distortion can give a site a gradient or an asymmetry that the structure's symmetry forbids.", "The gradient at Ru depends on how its open d shell is filled, which spin–orbit coupling, left out here, can change. In our tests on four salts of Fe with nearly degenerate d orbitals, the splittings were mostly 1.6 to 3 times too large.", "The remaining notes are on the crystal's structure and ground state.", "r²SCAN can choose the wrong magnetic order, or give one to a crystal that really has none."], "caution": "The crystal's structure or ground state is in some doubt; see the notes after the results.", "structure": {"cell": {"a": 10.93, "b": 5.883, "c": 19.743}, "sites": [["Ba", "4c", 0.0255, 0.25, 0.0734], ["Ba", "4c", 0.0447, 0.25, 0.6763], ["Ba", "4c", 0.1841, 0.25, 0.8694], ["Ba", "4c", 0.1986, 0.25, 0.2453], ["Ba", "4c", 0.3873, 0.25, 0.0301], ["Ru", "4c", 0.1938, 0.25, 0.4301], ["Ru", "4c", 0.2838, 0.25, 0.5573], ["Ru", "4c", 0.3784, 0.25, 0.6727], ["O", "4c", 0.1086, 0.25, 0.5231], ["O", "4c", 0.2815, 0.25, 0.7522], ["O", "4c", 0.3089, 0.25, 0.3597], ["O", "4c", 0.4637, 0.25, 0.5802], ["O", "8d", 0.0177, 0.5205, 0.205], ["O", "8d", 0.0965, 0.0164, 0.3954], ["O", "8d", 0.1924, 0.5258, 0.9836], ["O", "8d", 0.2429, 0.5158, 0.1295]], "relaxed_in": "r²SCAN", "starting_structure": "a guess, made by putting other elements into another crystal's structure, and relaxing or resizing it with learned potentials"}, "values": {"sites": {"Ru1": {"isomer_shift_mm_per_s": 0.06, "quadrupole_coupling_mm_per_s": -0.18, "Vzz_1e21_V_per_m2": -2.31, "asymmetry": 0.26, "Vzz_axis": "towards a neighbouring O", "contact_hyperfine_field_T": null}, "Ru2": {"isomer_shift_mm_per_s": -0.21, "quadrupole_coupling_mm_per_s": 1.45, "Vzz_1e21_V_per_m2": 18.7, "asymmetry": 0.18, "Vzz_axis": "at 42° to its shortest bond (to O)", "contact_hyperfine_field_T": null}, "Ru3": {"isomer_shift_mm_per_s": 0.09, "quadrupole_coupling_mm_per_s": -0.13, "Vzz_1e21_V_per_m2": -1.67, "asymmetry": 0.1, "Vzz_axis": "at 67° to its shortest bond (to O)", "contact_hyperfine_field_T": null}}, "mean_isomer_shift_mm_per_s": -0.02}, "ground_state": {"method": "r²SCAN", "program": "dft", "energy_above_hull_meV_per_atom": 0, "magnetic_order": "antiferromagnetic"}, "notes_on_the_results": {"notes": ["At Ru1 the calculation gives a contact hyperfine field of size 47.0 T.", "At Ru2 the calculation gives a contact hyperfine field of size 24.6 T.", "At Ru3 the calculation gives a contact hyperfine field of size 38.7 T.", "By Löwdin's projections, Ru1's d orbitals hold 6.07 electrons, and dxy + dx²−y² − (dxz + dyz)/2 − dz² is −0.02, with z along the axis of Vzz; Ru2's d orbitals hold 6.30 electrons, and dxy + dx²−y² − (dxz + dyz)/2 − dz² is +0.57, with z along the axis of Vzz; Ru3's d orbitals hold 6.09 electrons, and dxy + dx²−y² − (dxz + dyz)/2 − dz² is +0.01, with z along the axis of Vzz. These counts move charge from anions to cations, so they compare only between sites with like neighbours, and to about 0.03 electron. A positive imbalance makes Vzz more positive, but uneven p orbitals, which aren't counted, often outweigh it.", "The remaining notes are on the crystal's structure and ground state.", "Without a U, the gap in r²SCAN of a compound with moments on an open d shell can be several times too narrow.", "The ground state leaves out spin–orbit coupling, which is strong on Ru, and can change or remove the moments, and with them the order and any gap."]}, "run_times": {"this_property": ["r²SCAN single point with electric field gradients (80 atoms, 36 k-points, spin-polarised): 10 min on 16 vCPUs (AMD EPYC).", "r²SCAN single point (80 atoms, 36 k-points, spin-polarised): 13 min on 16 vCPUs (AMD EPYC).", "Together these used 6.2 vCPU-hours."]}}